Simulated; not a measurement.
{"formula": "FeGeF6", "space_group": "P-1", "property": "effective masses", "method": {"name": "r²SCAN+U without spin–orbit coupling or phonons, as the bare bands' conductivity masses, averaged over each edge's carriers at 300 K", "program": "The DFT code and BoltzTraP2 26.3.1"}, "notes": ["A carrier's mass is the harmonic mean over directions.", "The distance to the next band is the least at one k-point, among the states within 0.1 eV of the edge.", "The moments are held in their order, which a real crystal may have lost at 300 K. Another order, even of nearly the same energy, can halve or double a heavy mass.", "Values are capped at 50 mₑ. A heavier mass is only rough, and the interpolation's noise can make it far too light.", "These masses can depend strongly on the U, and with the same U two codes differed by a quarter in one of our tests. Real carriers in such a crystal may hop as small polarons, which are left out.", "The remaining notes are on the crystal's structure and ground state.", "In our tests on five chlorides and bromides, the gap in r²SCAN with a U was up to 1.5 eV too narrow. We have tested no fluoride, whose gap may be several eV too narrow.", "r²SCAN+U can choose the wrong magnetic order, or give one to a crystal that really has none."], "caution": "Some of these results are doubtful; see the notes after them.", "structure": {"cell": {"a": 4.952, "b": 4.975, "c": 5.347, "alpha": 62.94, "beta": 62.58, "gamma": 61.02}, "sites": [["Fe", "1a", 0, 0, 0], ["Ge", "1h", 0.5, 0.5, 0.5], ["F", "2i", 0.1418, 0.391, 0.7349], ["F", "2i", 0.267, 0.852, 0.276], ["F", "2i", 0.4024, 0.7268, 0.731]], "relaxed_in": "r²SCAN+U (U = 2.5 eV on Fe)", "starting_structure": "a calculated one from the Alexandria database"}, "values": {"electron_mass_mₑ": 0.61, "electron_masses_by_direction_mₑ": {"at 13° from the normal to the ab plane": 0.56, "at 6° from [1−10]": 0.62, "at 13° from [110]": 0.67}, "electron_density_of_states_mass_mₑ": 0.61, "effective_density_of_conduction_states_at_300_K_per_cm3": 1.2e+19, "distance_to_the_next_conduction_band_of_its_spin_eV": 0.44, "hole_mass_mₑ": "over 50", "hole_masses_by_direction_mₑ": {"along [1−10]": 23, "normal to the ab plane": "over 50", "along [110]": "over 50"}, "hole_density_of_states_mass_mₑ": 29, "effective_density_of_valence_states_at_300_K_per_cm3": 3.9e+21, "distance_to_the_next_valence_band_of_its_spin_eV": 2.0}, "ground_state": {"method": "r²SCAN+U", "program": "dft", "energy_above_hull_meV_per_atom": 0, "magnetic_order": "antiferromagnetic"}, "notes_on_the_results": {"notes": ["Holes: 22.6 mₑ along [1−10], 1800 normal to the ab plane and 2400 along [110], with a harmonic mean of 66. Their density-of-states mass, with all bands and valleys, is 28.8 mₑ. At the edge's own wavevector, the next band of its spin lies 2.01 eV lower. Among the states within 0.1 eV of the edge, that vertical distance falls to about 2.00 eV.", "The magnetic cell is twice as large as the crystal's primitive cell. That folds the bands, so the next band can be the same one, brought from another wavevector."], "on_the_method": {"known_error": "We have no test on magnets or on bands as narrow as its holes', whose masses depend strongly on the functional and the U, and whose real carriers often hop as small polarons."}}, "run_times": {"this_property": ["r²SCAN+U single point with band energies, 6 runs (16 atoms, 224 k-points, spin-polarised): from 22 s (bands at 1 k-point) to 42 s (bands at 320 k-points) on 16 vCPUs (AMD EPYC), summing to 3.1 min.", "BoltzTraP2, band interpolation and Boltzmann transport (16 atoms, 4 bands, 471 irreducible k-points): 10 s on 4 vCPUs (AMD EPYC).", "Together these used 51 vCPU-minutes."]}}